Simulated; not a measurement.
{"formula": "FeSbO4", "space_group": "I-4m2", "property": "refractive index and optical absorption", "method": {"name": "r²SCAN+U by independent particles, moved to HSE06's gap, without excitons, local fields, phonons or spin–orbit coupling", "program": "dft", "known_error": "We have no test on magnets, and in our tests on 54 other crystals with direct gaps over 1.2 eV, it missed the refractive index measured below the gap by 3% on average."}, "notes": ["In a magnet one shift for all transitions is crude, and those within an ion's own shell, which colour many such crystals, are missing. If p, d or f levels of Sb form a band edge, spin–orbit coupling mixes them, which can brighten a weak or forbidden transition, though not one that parity forbids.", "The onsets share the error of HSE06's gap. In our tests on 44 magnetic insulators of 3d metals, HSE06 missed the measured gap, mostly an edge of absorption, by 0.7 eV on average, and was usually too wide.", "The remaining notes are on the crystal's structure and ground state.", "In our tests on oxides, the gap in r²SCAN with a U missed measured ones by 0.5 eV on average, and was about as often too wide as too narrow.", "r²SCAN+U can choose the wrong magnetic order, or give one to a crystal that really has none."], "caution": "Some of these results are doubtful; see the notes after them.", "structure": {"cell": {"a": 3.884, "c": 9.873}, "sites": [["Fe", "2a", 0, 0, 0], ["Sb", "2c", 0, 0.5, 0.25], ["O", "4e", 0, 0, 0.2108], ["O", "4f", 0, 0.5, 0.0517]], "relaxed_in": "r²SCAN+U (U = 2.5 eV on Fe)", "starting_structure": "a calculated one from the Alexandria database"}, "values": {"refractive_index_at_long_wavelengths": 2.01, "electronic_permittivity": 4.03, "refractive_index_at_589_nm": 2.07, "refractive_index_at_589_nm_by_polarisation": {"across c": 2.08, "along c": 2.06}, "birefringence_at_long_wavelengths": 0.007, "birefringence_at_589_nm": 0.022, "abbe_number": 21, "onset_of_direct_absorption_at_1_per_μm_eV": 4.27, "onset_above_band_gap_eV": 0.23, "onset_of_direct_absorption_at_10_per_μm_eV": 4.32, "direct_absorption_at_589_nm_per_μm": 0, "efficiency_of_an_ideal_solar_cell_0.5_μm_thick_by_direct_absorption_percent": 0.0}, "ground_state": {"method": "r²SCAN+U", "program": "dft", "energy_above_hull_meV_per_atom": 48, "magnetic_order": "antiferromagnetic"}, "notes_on_the_results": {"notes": ["Every transition is moved up by 1.00 eV, which makes the least direct gap 4.05 eV, as in HSE06. That is also its band gap, to within 0.02 eV.", "The transition across r²SCAN+U's least direct gap is weak: its Kane energy 2|p|²/m is 0.39 eV, as a mean over polarisations (0.00 across c and 1.2 along c). The first transition at that point whose mean Kane energy is 1 eV or more lies 0.54 eV higher.", "The polarisations' onsets lie close together: their spread, from where one reaches 1 per μm to where all do, is 0.03 eV.", "Up to 11 eV, the mean ε₂, smoothed by 0.1 eV, has peaks of 3.5 at 4.5 eV, 5.3 at 5.3 eV, 4.1 at 6.6 eV and 2.9 at 10.1 eV.", "The order of its spins splits polarisations that the given structure makes alike, so the spread of the onsets is unsure, and the birefringence may owe something to that order.", "The remaining notes are on the crystal's structure and ground state.", "The crystal lies 48 meV per atom above another structure of this formula, one from the Materials Project in space group I4_1md."]}, "run_times": {"this_property": ["HSE06 single point with band energies (12 atoms, 36 k-points, bands at 7 k-points, spin-polarised): 27 s on 16 vCPUs (AMD EPYC).", "r²SCAN+U single point with independent-particle optics (12 atoms, 300 k-points, 99 bands, k·p interpolation between the k-points, spin-polarised): 43 s on 16 vCPUs (AMD EPYC).", "r²SCAN+U single point with independent-particle optics (12 atoms, 300 k-points, 1 k-point for the optics, 29 empty bands, spin-polarised): 35 s on 16 vCPUs (AMD EPYC).", "Together these used 28 vCPU-minutes."]}}